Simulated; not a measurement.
{"formula": "Y3ScO", "space_group": "Pm-3m", "property": "orbital make-up of the electronic states", "method": {"name": "r²SCAN, with Löwdin's projections of the states", "program": "our DFT code", "known_error": "In our tests on 61 crystals, our DFT code and VASP agreed within 0.05 eV on a centre and 1 point on a share nine times in ten, but another choice of orbitals often changes a share by 10 to 60% of itself, and typically moves a centre by 0.1 eV, or by 0.3 for an early metal's d and 0.7 for a metal's p."}, "notes": ["Our DFT code projects the states on free atoms' orbitals, made orthogonal by Löwdin's method, and our own script averages over energy, so counts and shares are approximate.", "A shell's centre is the mean energy of the middle 80% of its filled states, over all its element's atoms, and its marks are the means around their 10% and 90% points. Its count includes its share of the bonds, so a formally empty shell has one too.", "What a shell has below the lowest energy that is counted, as in the 2s bands of N, O and F, is left out, so its count can be short.", "Energies are from the Fermi level, and states are counted down to −12 eV. A shell may have gaps between its marks, so its centre is a mean and needn't be a level. Weight in a distant band can pull a mark far out, and the centre too.", "Densities of states are of both spins, and are converged to about 5%, except beside narrow peaks and in dips. Those at the Fermi level are averaged over about 0.1 eV, so beside a steep edge they take in its tail.", "The rest of the states lies in shells that aren't named, such as most elements' outer s, or in no orbital, as between the atoms. Most metals' empty p shells aren't projected on, so their neighbours' counts and shares take in part of that weight.", "The d shells of Y and Sc are wide enough to take in part of the neighbours' states, so their weight in the filled states and at the Fermi level can be too high.", "The remaining notes are on the crystal's structure and ground state.", "r²SCAN can give a metal moments that are too large, or that the real one lacks, and can choose the wrong order."], "caution": "The crystal's structure or ground state is in some doubt; see the notes after the results.", "values": {"filled_shells": {"Y 4d": {"electrons_per_atom": 2.0, "centre_eV": -1.34, "lower_mark_eV": -5.1, "upper_mark_eV": -0.2}, "Sc 3d": {"electrons_per_atom": 1.7, "centre_eV": -0.66, "lower_mark_eV": -1.5, "upper_mark_eV": -0.1}, "O 2p": {"electrons_per_atom": 4.9, "centre_eV": -5.66, "lower_mark_eV": -6.3, "upper_mark_eV": -4.9}}, "states_at_the_fermi_level_per_eV_per_atom": 0.87, "mean_states_per_eV_per_atom_in_ranges_from_the_fermi_level": {"−1.5 to 0 eV": 0.9, "−0.3 to 0 eV": 0.92, "0 to 0.3 eV": 0.88, "0 to 1.5 eV": 0.87}, "shares_at_the_fermi_level_percent": {"Y 4d": 62, "Sc 3d": 25, "O 2p": 1, "the rest": 12}, "states_at_the_fermi_level_per_eV_per_atom_of_its_element": {"Y 4d": 0.9, "Sc 3d": 1.1, "O 2p": 0.04}}, "structure": {"cell": {"a": 4.896}, "sites": [["Y", "3c", 0, 0.5, 0.5], ["Sc", "1a", 0, 0, 0], ["O", "1b", 0.5, 0.5, 0.5]], "relaxed_in": "r²SCAN", "starting_structure": "a calculated one from the Alexandria database"}, "ground_state": {"method": "r²SCAN", "program": "our DFT code", "energy_above_hull_meV_per_atom": 97, "magnetic_order": "antiferromagnetic"}, "notes_on_the_results": {"notes": ["Within 1.5 eV of the Fermi level the density of states, per eV and atom and averaged over about 0.1 eV, is highest (1.22) at +1.45 eV. Within 1.5 eV of the Fermi level it is lowest (0.59) at −1.35 eV.", "The remaining notes are on the crystal's structure and ground state.", "In its magnetic order, a distortion strains the crystal by up to 1.4%, which is averaged out in the structure that is given."]}, "run_times": {"this_property": ["Our DFT code, r²SCAN single point with density of states (10 atoms, 196 k-points, 1,183-point k-mesh for the density of states, spin-polarised): 19 s on 16 vCPUs (AMD EPYC)."]}}